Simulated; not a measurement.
{"formula": "Sr2Cu2TeO6Br2", "space_group": "P2_1/c", "property": "effective masses", "method": {"name": "r²SCAN without spin–orbit coupling or phonons, as the bare bands' conductivity masses, averaged over each edge's carriers at 300 K", "program": "The DFT code and BoltzTraP2 26.3.1", "known_error": "We have no test on magnets or on bands as narrow as its electrons' and holes', whose masses depend strongly on the functional, and whose real carriers often hop as small polarons."}, "notes": ["A carrier's mass is the harmonic mean over directions.", "The distance to the next band is the least at one k-point, among the states within 0.1 eV of the edge.", "Spin–orbit coupling on its heavy atoms can change the masses markedly.", "The moments are held in their order, which a real crystal may have lost at 300 K. Another order, even of nearly the same energy, can halve or double a heavy mass.", "Values are capped at 50 mₑ. A heavier mass is only rough, and the interpolation's noise can make it far too light.", "Coordinates of k are in the reciprocal axes of the conventional cell.", "The remaining notes are on the crystal's structure and ground state.", "r²SCAN can choose the wrong magnetic order, or give one to a crystal that really has none."], "caution": "Some of these results are doubtful; see the notes after them.", "structure": {"cell": {"a": 9.493, "b": 5.204, "c": 9.384, "beta": 95.14}, "sites": [["Sr", "4e", 0.2758, 0.1025, 0.6829], ["Cu", "4e", 0.0801, 0.5174, 0.8648], ["Te", "2a", 0, 0, 0], ["Br", "4e", 0.3885, 0.6122, 0.8367], ["O", "4e", 0.033, 0.164, 0.187], ["O", "4e", 0.1169, 0.7045, 0.0452], ["O", "4e", 0.1614, 0.1903, 0.9422]], "relaxed_in": "r²SCAN", "starting_structure": "a measured one from the Crystallography Open Database"}, "values": {"electron_mass_mₑ": 7.7, "electron_masses_by_direction_mₑ": {"along b": 2.8, "along c": 27, "normal to the bc plane": "over 50"}, "electron_density_of_states_mass_mₑ": 14, "effective_density_of_conduction_states_at_300_K_per_cm3": 1.3e+21, "conduction_bottom_at": "near k = (0.5, 0.42, 0)", "distance_to_the_next_conduction_band_of_its_spin_eV": 0.0, "hole_mass_mₑ": 15, "hole_masses_by_direction_mₑ": {"along c": 10, "along b": 12, "normal to the bc plane": 44}, "hole_density_of_states_mass_mₑ": 12, "effective_density_of_valence_states_at_300_K_per_cm3": 1.1e+21, "valence_top_at": "near k = (0, 0.4, 0)", "distance_to_the_next_valence_band_of_its_spin_eV": 0.0}, "ground_state": {"method": "r²SCAN", "program": "dft", "energy_above_hull_meV_per_atom": 0, "magnetic_order": "antiferromagnetic"}, "notes_on_the_results": {"notes": ["The conduction band comes within 0.02 eV of its bottom at a point near k = (0, 0.4, 0) too.", "Electrons, whose edge lies at a point near k = (0.5, 0.42, 0): 2.82 mₑ along b, 27.0 along c and 2400 normal to the bc plane, with a harmonic mean of 7.65. Their band comes within 0.02 eV of that edge at a point near k = (0, 0.4, 0), where the gap counts as direct. Their density-of-states mass, with all bands and valleys, is 13.6 mₑ. At the edge's own wavevector, the next band of its spin lies 0.06 eV higher. Among the states within 0.1 eV of the edge, that vertical distance falls to zero.", "HSE06 puts the conduction bottom at zone-boundary point k = (0, 0.5, 0), so the electrons' masses may differ from these.", "HSE06 puts the valence top at Γ, so the holes' masses may differ from these.", "The gap of these bands, 1.53 eV, is well under HSE06's, 3.82, but HSE06 can overstate the gaps of such compounds, so either may be the nearer.", "The remaining notes are on the crystal's structure and ground state.", "Without a U, the gap in r²SCAN of a compound with moments on an open d shell can be several times too narrow."]}, "run_times": {"this_property": ["r²SCAN single point with band energies, 6 runs (26 atoms, 80 k-points, spin-polarised): from 46 s (bands at 2 k-points) to 3.8 min (bands at 320 k-points) on 16 vCPUs (AMD EPYC), summing to 14 min.", "BoltzTraP2, band interpolation and Boltzmann transport (26 atoms, 14 bands, 335 irreducible k-points): 5 s on 4 vCPUs (AMD EPYC).", "Together these used 3.8 vCPU-hours."]}}